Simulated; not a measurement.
{"formula": "CaY2O4", "space_group": "Pnma", "property": "spin–orbit splittings at the band edges", "method": {"name": "r²SCAN with spin–orbit coupling", "program": "dft", "known_error": "In our tests on 11 semiconductors with no atom heavier than tellurium, r²SCAN's split-off energies were typically 5% under the measured ones (in Carrier and Wei, arXiv:cond-mat/0403409), while its gaps are usually too narrow, and its spin splittings have had only one test against measurement (Sakano et al., arXiv:1205.3005)."}, "notes": ["The bands, and so the gap, were made self-consistent with spin–orbit coupling, with no atom moved.", "The crystal has an inversion, which with time reversal keeps every level twofold, so no band's spins are split.", "The remaining notes are on the crystal's structure and ground state.", "The gap in r²SCAN is typically 20 to 30% too narrow, by our tests."], "structure": {"cell": {"a": 9.773, "b": 3.37, "c": 11.717}, "sites": [["Ca", "4c", 0.2466, 0.25, 0.1467], ["Y", "4c", 0.0862, 0.25, 0.3885], ["Y", "4c", 0.0718, 0.25, 0.8862], ["O", "4c", 0.0739, 0.25, 0.5831], ["O", "4c", 0.281, 0.25, 0.8128], ["O", "4c", 0.3623, 0.25, 0.5166], ["O", "4c", 0.5055, 0.25, 0.2888]], "relaxed_in": "r²SCAN", "starting_structure": "a calculated one from the Materials Project"}, "values": {"r²SCAN_gap_without_the_coupling_eV": 4.25, "r²SCAN_gap_with_the_coupling_eV": 4.25, "valence_top_at": "Γ", "conduction_bottom_at": "Γ", "valence_spin_splitting_meV": 0, "valence_spin_splitting_coefficient_α_eV_Å": 0, "conduction_spin_splitting_meV": 0, "conduction_spin_splitting_coefficient_α_eV_Å": 0}, "ground_state": {"method": "r²SCAN", "program": "dft", "energy_above_hull_meV_per_atom": 60, "magnetic_order": "none"}, "notes_on_the_results": {"notes": ["Without the coupling, neither edge is a threefold level that lies clear of the other bands, so no split-off energy is given."]}, "run_times": {"this_property": ["r²SCAN+SOC single point with band energies (28 atoms, 24 k-points, with a search for the band edges over many further k-points): 44 s on 16 vCPUs (AMD EPYC)."]}}